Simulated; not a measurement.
{"property": "adsorption energy", "adsorbate": "B2H6", "adsorbate_name": "diborane", "adsorbate_formula": "H6B2", "surface": "bare monoclinic HfO₂(-111)", "series": ["Adsorption of B2H6 on bare oxides, changing the oxide", "Adsorption of B2H6 on monoclinic HfO₂(-111), changing how the surface is ended"], "definition": "The energy of the slab with one adsorbate, less those of the relaxed clean slab and the free adsorbate, so that a negative one means binding. It has no zero-point, thermal or spin–orbit term.", "method": "Plane-wave PAW DFT, with a dipole correction and Gaussian smearing of 0.01 eV, extrapolated to none. r²SCAN+rVV10 relaxed the slabs at a cutoff of 570 eV with the Γ point. rev-vdW-DF2, RPBE-D3, HSE06-D3 and ωB97M-V are self-consistent single points on those structures, at 510 eV (570 for ωB97M-V). D3 is the dftd3 library's, with zero damping for RPBE and Becke–Johnson damping for HSE06. The free adsorbate is in a box, at Γ. The DFT code's cutoffs are the middle of a smooth edge, and its single points have its search for lower electronic states. The slab's runs have no spin, and that with the adsorbate was tested for a magnetic state.", "slab": "The slab was cut from the bulk crystal, with 3 trilayers, of which the lowest is held. Its back is bare and relaxed. Its cell has 72 O and 36 Hf, and one adsorbate on one side, which is 0.76 per nm².", "search": "The learned potential PET-MAD with D3 proposed poses from 80 starts and 48 further moves, and a second search proposed other sites for a product. DFT took a few steps in 13 trials, and went on to relax 5. The search was for the whole molecule, and didn't look for its reactions, whose products may lie much lower. Starts were put in contact, so a barrier may lie between the gas and a structure here.", "known_errors": "Against 25 measured energies of small molecules on bare MgO, TiO₂ and ZnO, r²SCAN+rVV10 passed our check. It missed them by 0.12 eV on average (20% of their mean), always binding too strongly, and changes between like cases by 0.08 eV (23%). The other methods' errors in the energies were 9% in rev-vdW-DF2, 17% in RPBE-D3, 24% in HSE06-D3 and 19% in ωB97M-V. None of those adsorbates had B, so this case counts as unchecked. In 76 adsorptions of molecules on silicon and, less often, its oxide and nitride, mostly weak ones, the mean differences from our values corrected to CCSD(T) were 8% (0.05 eV) for r²SCAN+rVV10, 10% for rev-vdW-DF2, 12% for ωB97M-V, 15% for RPBE-D3 and 17% for HSE06-D3. In 70 random cases, two searches that were at least as thorough as this one differed by over 0.05 eV in five (by up to 1.2 eV, or about 50%), and in a sixth only one of them found a minimum with the molecule whole. So a lower structure is missed in a few per cent or more. In 25 cases, 1.3 to 2 times the area moved the energy by 0.02 eV on average (1%), and 0.19 at most. In 27 cases on nine crystalline faces, a slab half as thick again moved it by 0.01 eV on average (1%) and 0.08 at most, but on rutile TiO₂(110) the thickness moved it by up to 0.3 eV (12%).", "adsorption_energy_eV": {"r²SCAN+rVV10": -0.61, "rev-vdW-DF2": -0.52, "RPBE-D3": -0.49, "HSE06-D3": -0.65, "ωB97M-V": -0.63}, "agreement": "The 5 functionals agree on the sign. They span 0.16 eV, or 26% of r²SCAN+rVV10's value.", "lower_product_from_another_start": {"about": "So in r²SCAN+rVV10 the whole adsorbate is at best metastable. The barrier to this wasn't calculated and may be high, and other products may lie lower.", "binding": "1 of its B is bonded to 1 O of the surface; 3 of its H are each bonded to 1 Hf of the surface; 1 of its B is bonded to 1 Hf of the surface. It has rearranged. Within the adsorbate 1 B–H bond opened.", "energy_from_the_same_zero_eV": {"r²SCAN+rVV10": -1.85, "rev-vdW-DF2": -1.59, "RPBE-D3": -1.41, "HSE06-D3": -1.92, "ωB97M-V": -1.87}}, "log10_of_the_desorption_rate_per_s": {"about": "Only an estimate, which takes the binding energy for the barrier. Its prefactor of 1e15 per second is assumed, and could be off by two or three powers of ten. Each 0.1 eV of error in the energy is about another, and r²SCAN+rVV10 mostly binds too strongly, so the true rate is probably higher, and may lie outside the range. A reaction may come first.", "150 °C": {"r²SCAN+rVV10": 8, "range_over_the_functionals": [7, 9]}, "300 °C": {"r²SCAN+rVV10": 10, "range_over_the_functionals": [9, 11]}}, "in_r²SCAN+rVV10": {"geometry": {"about": "A bond here is a distance within 0.4 Å of the sum of two covalent radii, or 0.3 Å with H.", "binding": "1 of its H is bonded to 1 Hf of the surface.", "bonds_to_the_surface": {"adsorbate H (which had bonds to 1 B) to surface Hf (which had bonds to 6 O)": {"ang": [2.32], "bond_index_ICOBI": [0.07]}}, "height_of_its_lowest_B_over_the_outermost_O_ang": 1.92, "its_most_changed_bonds_free_and_adsorbed_ang": {"B–H": [[1.188, 1.201], [1.313, 1.325], [1.188, 1.199], [1.313, 1.318]]}, "largest_move_in_the_slab_but_for_H_ang": {"O": 0.14}, "shortest_distance_to_its_periodic_images_ang": 8.9}, "parts_of_the_energy_eV": {"straining_the_slab": 0.05, "straining_the_adsorbate": 0.03, "joining_the_two_in_those_shapes": -0.69}, "rVV10's_term_within_the_whole_eV": -0.25, "bader_charges_e": {"net_on_the_adsorbate's_atoms": 0.01, "at_its_closest_bonds_before_and_after": {"adsorbate H (which had bonds to 1 B)": [-0.61, -0.64], "surface Hf (which had bonds to 6 O)": [2.69, 2.69]}}, "dipole_of_the_free_adsorbate_debye": 0.0, "shift_of_the_vacuum_level_on_adsorption_eV": -0.27, "other_relaxed_structures": [{"binding": "1 of its H is bonded to 1 Hf of the surface.", "closest_bonds": ["adsorbate H (which had bonds to 1 B) to surface Hf (which had bonds to 6 O), 2.32 Å"], "energy_from_the_same_zero_eV": -0.58}, {"binding": "Its H is near enough to the surface's Hf for a long or partial bond.", "closest_bonds": ["adsorbate H (which had bonds to 1 B) to surface Hf (which had bonds to 6 O), 2.41 Å"], "energy_from_the_same_zero_eV": -0.55}], "structure": {"about": "In Å, from the slab's nearest atom, with z along the outward normal.", "cell_ang": [[11.87, 0.0, 0.0], [-4.945, 11.033, 0.0], [0.0, 0.0, 30.0]], "adsorbate": ["B -1.14 -2.45 1.94", "H -1.78 -3.11 1.16", "H -0.36 -3.29 2.59", "H -1.72 -1.77 2.72", "B 0.57 -2.62 1.93", "H 1.26 -2.06 2.71", "H -0.22 -1.73 1.35", "H 1.06 -3.35 1.12"], "nearest_atoms_of_the_slab": ["O 0.00 0.00 0.00", "Hf -2.13 -3.01 -1.13", "O -3.33 -4.58 -0.45", "Hf 1.02 -4.22 -1.42", "O -0.13 -2.42 -1.26", "O -0.89 -4.75 -0.92", "O 2.91 -4.65 -0.56", "O -2.72 -0.94 -0.54", "Hf 1.10 -0.78 -1.46", "O 2.94 -0.87 -0.44", "O 2.25 -2.66 -2.14", "Hf 4.10 -2.76 -0.89", "Hf -1.51 0.92 -0.90"]}}, "orbital_levels_from_the_vacuum_eV": {"about": "A thin slab's edges differ from a thick crystal's, and may be those of either face. An empty level within 1.2 eV of the vacuum is left out.", "r²SCAN+rVV10": {"clean_slab_over_the_whole_zone": {"highest_filled": -6.84, "lowest_empty": -2.36}, "free_adsorbate": {"highest_filled": -8.14, "lowest_empty": -1.6}, "clean_slab_on_the_mesh": {"highest_filled": -6.86, "lowest_empty": -2.3}, "with_the_adsorbate_on_the_mesh": {"highest_filled": -6.6, "lowest_empty": -2.25, "shares_of_those_on_the_adsorbate": [0.0, 0.65]}}, "HSE06": {"clean_slab_over_the_whole_zone": {"highest_filled": -7.52, "lowest_empty": -1.91}, "free_adsorbate": {"highest_filled": -8.85, "lowest_empty": -1.37}, "with_the_adsorbate_on_the_mesh": {"highest_filled": -7.29, "lowest_empty": -1.87, "shares_of_those_on_the_adsorbate": [0.0, 0.69]}}}, "runs_below": "They are those on the slab with its adsorbate, and any that ran out of memory. The references' had like inputs, and are left out with their warnings. The first steps were stopped after six on purpose, which the DFT code can call a failure.", "run_times": ["search for poses with the learned potential PET-MAD-S 1.6.0 and D3 (116 atoms): 1,218 s on 16 vCPUs (AMD EPYC).", "r²SCAN+rVV10 first steps from several poses in the DFT code, 4 runs (116 atoms): 475 to 736 s each on 8 vCPUs (AMD EPYC).", "r²SCAN+rVV10 relaxation, 5 runs (116 atoms): 152 to 515 s each on 8 vCPUs (AMD EPYC, Intel Xeon).", "relaxations with a learned potential, and not DFT (116 atoms): 19 s on one shared H100.", "run in the DFT code that needed more memory, 4 runs: 188 to 318 s each on 8 vCPUs (AMD EPYC).", "r²SCAN+rVV10 single point, 4 runs (116 atoms): 91 to 292 s each on 16 vCPUs (AMD EPYC, Intel Xeon).", "rev-vdW-DF2 and RPBE single points, 2 runs (116 atoms): 85 to 86 s each on 8 vCPUs (AMD EPYC).", "HSE06 single point, 2 runs (116 atoms): 16 to 19 s each on one H200.", "ωB97M-V single point, 2 runs (116 atoms): 35 to 37 s each on one H200."]}